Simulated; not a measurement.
{"formula": "Y4C", "space_group": "P-3m1", "property": "magnetic moments under pressure", "method": {"name": "r²SCAN, from cells of slightly less and more volume with the shape and atoms relaxed, at 0 K", "program": "dft", "known_error": "In our tests of r²SCAN on three strongly magnetic metals, the net moment's fall with pressure was within 12% of the measured one in two of them, but three times too small in YFe₂, and in 29 crystals whose d ln m/d ln V was 1 or more, another meta-GGA found no magnetic order in half, and typically differed by a factor of two in the rest."}, "notes": ["The remaining notes are on the crystal's structure and ground state.", "r²SCAN can give a metal moments that are too large, or that the real one lacks, and can choose the wrong order."], "caution": "Some of these results are doubtful; see the notes after them.", "values": {"log_moment_slope_with_log_volume": 1.02, "hydrostatic_bulk_modulus_GPa": 47.0}, "structure": {"cell": {"a": 3.584, "c": 12.471}, "sites": [["Y", "2d", "1/3", "2/3", 0.1079], ["Y", "2d", "1/3", "2/3", 0.3863], ["C", "1a", 0, 0, 0]], "relaxed_in": "r²SCAN", "starting_structure": "a calculated one from the Alexandria database"}, "ground_state": {"method": "r²SCAN", "program": "dft", "energy_above_hull_meV_per_atom": 86, "magnetic_order": "ferromagnetic", "kind_of_order_is_decided_in_this_method": false}, "notes_on_the_results": {"notes": ["With 2% less and more volume (steps of 0.02 in ln V), and the shape and atoms relaxed, in the same magnetic order, the pressure changes by +0.98 and −0.90 GPa, which is a bulk modulus of 47.0 GPa. Each 1% of volume changes a by 0.29% and c by 0.42%.", "The integral of the spin density's size, which is 0.36 μB per atom, changes by −1.98% when squeezed and by +2.09% when stretched, so d ln m/d ln V is 1.02. The net moment changes by −0.027 and +0.026 μB per formula unit.", "In this method a strain lowers the structure's energy, so it is mechanically unstable, and these results are for it with its symmetry kept.", "The remaining notes are on the crystal's structure and ground state.", "The magnetic order is undecided, since the lowest states are too close to rank with confidence."]}, "run_times": {"this_property": ["r²SCAN relaxation in a fixed cell, 5 runs (5 atoms, 784 k-points, spin-polarised): from 14 s (1 step) to 23 s (3 steps) on 16 vCPUs (AMD EPYC), summing to 93 s."]}}